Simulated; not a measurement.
{"formula": "LaY2Ag", "space_group": "P4/mmm", "property": "magnetic moments under pressure", "method": {"name": "r²SCAN, from cells of slightly less and more volume with the shape and atoms relaxed, at 0 K", "program": "dft", "known_error": "In our tests of r²SCAN on three strongly magnetic metals, the net moment's fall with pressure was within 12% of the measured one in two of them, but three times too small in YFe₂, and in 29 crystals whose d ln m/d ln V was 1 or more, another meta-GGA found no magnetic order in half, and typically differed by a factor of two in the rest."}, "caution": "The crystal's structure or ground state is in some doubt; see the notes after the results.", "values": {"log_moment_slope_with_log_volume": 0.36, "hydrostatic_bulk_modulus_GPa": 43.6}, "structure": {"cell": {"a": 3.695, "c": 8.669}, "sites": [["La", "1a", 0, 0, 0], ["Y", "2h", 0.5, 0.5, 0.2979], ["Ag", "1b", 0, 0, 0.5]], "relaxed_in": "r²SCAN", "starting_structure": "a calculated one from the Alexandria database"}, "ground_state": {"method": "r²SCAN", "program": "dft", "energy_above_hull_meV_per_atom": 34, "magnetic_order": "antiferromagnetic"}, "notes_on_the_results": {"notes": ["With 2% less and more volume (steps of 0.02 in ln V), and the shape and atoms relaxed, in the same magnetic order, the pressure changes by +0.90 and −0.84 GPa, which is a bulk modulus of 43.6 GPa. Each 1% of volume changes a by 0.33% and c by 0.35%.", "The integral of the spin density's size, which is 0.52 μB per atom, changes by −0.81% when squeezed and by +0.63% when stretched, so d ln m/d ln V is 0.36.", "The remaining notes are on the crystal's structure and ground state.", "DFT often gives a metal weak moments that the real one lacks, so this one's may not be real."]}, "run_times": {"this_property": ["r²SCAN relaxation in a fixed cell, 7 runs (4 atoms, 1,800 k-points, spin-polarised): from 18 s (1 step) to 43 s (3 steps) on 16 vCPUs, summing to 3.1 min."]}}